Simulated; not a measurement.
{"material": "amorphous SiO₂/largely crystalline HfO₂ with an oxide layer of 75% Th and 25% Mg", "family": "dipole layers between amorphous silica and largely crystalline hafnia", "design": {"dopant": "Th", "codopant": "Mg", "share": 25}, "added_cations_1e14_per_cm2": {"Mg": 1.81, "Th": 5.44}, "method": "Learned potentials made this structure. NEP89 quenched the two films, and PET-MAD relaxed them, and then, with every mass set to 25 u, melted the middle of the stack at 5000 K, held it at 3200 K for 4.5 ps, cooled it to 1400 K in 9 ps and then to 100 K, and relaxed it. r²SCAN at 500 eV (PAW, Γ point, dipole correction) then relaxed it for up to 12 steps, towards 0.12 eV/Å. Atoms tagged 0 stayed where the potentials put them, and those tagged 2 moved as one body. The undoped stacks' and crystalline oxides' values were calculated beforehand in the DFT code, with the same PAW files. A threshold shift is the vacuum step of a blank, which is the same stack with a layer of HfO₂, less this stack's.", "check_against_measurements": "This method missed its check: for six elements, differences between mean shifts were 0.32 V off, where 0.25 was allowed and predicting no change gives 0.44. That supports a large change's direction, and not its size. The other quantities are unchecked. No measured shift was compared for Th.", "limits": "There is no silicon channel, gate metal or fixed charge, and the layer was put at the interface by hand. The potentials have no explicit long-range electrostatics. PET-MAD's energies favour large dipoles more than r²SCAN's do, so it probably exaggerates differences between layers. The slab's free faces can set its gap. The melt's height is fixed by an assumed volume for each oxide, which the added thickness mostly repeats.", "note": "This is one small glass. Its step scatters from glass to glass by 0.6 to 1.2 V, depending on the layer, so only the mean of many is a prediction. A state's shares are as the DFT code divides it among the atoms, and another division would give other shares.", "zero_of_the_shifts": "The blank only adds HfO₂ to HfO₂, which should shift nothing, yet its vacuum step lies 0.26 ± 0.05 V from that of the stack with no layer, for an unknown cause. So the zero of these shifts is unsure by about that much, and those from the blank were mostly more negative than the measured ones.", "threshold_shift_of_all_cells_V": {"mean": -0.426, "standard_error": 0.066, "cells": 126, "mean_from_the_stack_with_no_layer": -0.151}, "r2SCAN": {"vacuum_step_hafnia_less_silica_eV": -1.867, "slab_gap_eV": 4.101, "highest_filled_state_shares": {"Si": 0.01, "O": 0.95, "Hf": 0.04, "Mg": 0.0, "Th": 0.01}, "lowest_empty_state_shares": {"Si": 0.0, "O": 0.39, "Hf": 0.61, "Mg": 0.0, "Th": 0.0}, "threshold_shift_V": 0.241, "largest_force_left_eV_per_angstrom": 0.464, "dopants": {"Mg": {"effective_coordination_number": 4.93, "oxygen_bond_angstrom": 2.12, "share_of_its_oxygens_on_Si": 0.4, "share_of_its_oxygens_on_Hf": 0.8}, "Th": {"effective_coordination_number": 5.95, "oxygen_bond_angstrom": 2.353, "share_of_its_oxygens_on_Si": 0.61, "share_of_its_oxygens_on_Hf": 0.5}}, "Si_O_Si_bridges": 37, "oxygens_on_one_Si": 22, "O_O_bonds": 0}, "structure_from_the_learned_potentials": {"cell_angstrom": [10.5, 10.5, 29.0], "elements": "Si Si O O Si O O Si O Si Si Si O O O O Si Si O O O O Si O O O O O Si O Si O O O O O Si O Si O Si O O O O O O O O O Si O Si Si Si Si O Si O O O O O Si Si O O O O O O Si O O O O O O Hf O O O O O Hf O O Hf O Hf O O Hf O O O Hf Hf O Hf Hf O O Hf O O O O Hf Hf O Hf Hf Hf O O O O Hf O O O O O O O Hf O Hf Hf O O Hf O O O O Hf Hf Hf O Hf O O O O O O O Mg Th Th Th Th Th O O O O O O O Th O Mg O", "tags": "1001111011100101110100101010010110101001110001111110100011100001001110101122122121122222211111211212222112122221212111122211111121222121212111221111111111111111111111", "positions_angstrom": [[8.766, 6.425, 16.582], [10.06, 7.42, 6.216], [2.42, 7.739, 7.354], [6.715, 8.307, 12.616], [9.726, 0.79, 15.382], [0.797, 3.36, 9.473], [8.205, 6.387, 11.404], [6.4, 3.985, 6.762], [6.401, 0.378, 10.889], [3.654, 6.978, 14.905], [5.657, 1.024, 12.19], [7.18, 6.887, 5.909], [9.618, 8.591, 7.267], [4.08, 4.302, 9.922], [2.889, 2.609, 8.278], [0.528, 9.546, 9.796], [10.398, 4.06, 10.559], [7.696, 3.691, 9.482], [6.654, 5.325, 5.819], [0.927, 8.538, 12.254], [2.307, 5.9, 5.558], [6.117, 7.909, 5.179], [8.159, 7.789, 12.146], [0.992, 3.598, 6.752], [3.691, 8.355, 9.799], [8.722, 7.001, 5.35], [8.966, 8.967, 11.406], [6.251, 1.048, 8.326], [8.091, 9.01, 7.632], [8.683, 4.811, 16.411], [3.432, 8.661, 8.204], [2.185, 0.839, 10.442], [1.642, 2.355, 12.523], [0.709, 1.144, 8.199], [6.528, 4.049, 10.55], [4.889, 4.062, 7.331], [0.001, 9.459, 11.342], [2.571, 5.163, 8.033], [4.986, 8.916, 5.804], [10.366, 0.493, 11.945], [1.556, 0.115, 9.138], [10.005, 2.002, 14.178], [0.806, 8.001, 5.311], [0.138, 6.085, 6.976], [6.625, 2.439, 6.181], [4.617, 4.354, 12.541], [8.064, 2.077, 9.647], [6.309, 3.315, 16.615], [5.209, 10.272, 13.144], [9.035, 4.493, 9.848], [2.718, 1.196, 11.897], [2.778, 10.134, 8.197], [0.017, 1.909, 12.629], [1.266, 2.675, 8.087], [3.678, 4.028, 8.398], [6.469, 0.862, 6.701], [9.025, 7.331, 13.526], [5.139, 4.766, 11.055], [4.24, 1.703, 11.695], [7.447, 4.266, 7.961], [7.717, 10.283, 6.645], [4.834, 8.659, 7.41], [3.55, 8.438, 5.117], [7.233, 0.662, 9.531], [1.484, 5.181, 6.807], [7.299, 7.582, 7.395], [7.457, 7.301, 16.128], [7.946, 9.75, 9.093], [7.944, 9.55, 18.216], [5.354, 0.035, 5.776], [0.634, 2.954, 18.851], [2.321, 7.546, 5.739], [2.2, 9.626, 18.349], [8.296, 6.387, 18.198], [3.863, 4.376, 23.832], [6.308, 7.87, 23.88], [0.257, 5.234, 14.16], [6.628, 6.118, 22.068], [7.745, 0.87, 22.347], [7.849, 4.46, 13.733], [3.907, 6.115, 21.871], [3.022, 2.526, 18.057], [4.129, 5.446, 15.166], [9.162, 9.618, 21.871], [7.745, 4.369, 22.354], [9.116, 7.87, 23.828], [3.862, 0.871, 23.823], [2.496, 7.867, 22.349], [6.303, 0.866, 23.872], [1.505, 1.066, 17.924], [4.968, 0.59, 19.14], [5.214, 6.383, 11.132], [9.165, 9.621, 19.773], [10.334, 9.908, 14.868], [9.109, 0.872, 23.824], [8.135, 0.563, 15.638], [4.105, 6.289, 19.69], [10.41, 6.118, 23.456], [2.706, 7.78, 20.249], [2.496, 4.369, 22.354], [5.161, 9.616, 23.451], [6.627, 2.62, 22.065], [1.382, 9.619, 22.069], [9.265, 5.347, 12.767], [5.822, 5.881, 18.605], [6.307, 4.365, 23.883], [2.852, 6.788, 13.407], [9.155, 2.623, 21.871], [5.159, 6.116, 23.459], [2.493, 0.87, 22.352], [3.906, 2.626, 21.873], [9.487, 6.323, 19.834], [7.748, 7.868, 22.353], [4.094, 2.454, 19.746], [1.377, 6.117, 22.062], [8.3, 2.564, 18.117], [7.906, 7.846, 20.239], [8.028, 0.893, 20.256], [7.147, 4.322, 18.17], [9.114, 4.376, 23.829], [3.909, 9.616, 21.867], [1.376, 2.618, 22.062], [2.681, 0.93, 20.26], [10.429, 8.088, 19.487], [1.562, 4.122, 16.131], [8.387, 4.388, 20.035], [9.409, 2.414, 19.725], [5.096, 8.171, 19.484], [10.408, 9.617, 23.458], [3.65, 0.71, 14.796], [1.058, 7.866, 23.879], [1.052, 0.87, 23.881], [5.158, 2.618, 23.458], [2.341, 0.546, 16.146], [1.056, 4.366, 23.879], [0.495, 5.616, 18.827], [3.865, 7.869, 23.822], [3.63, 9.63, 19.716], [10.407, 2.619, 23.456], [6.695, 7.878, 18.279], [0.5, 5.201, 11.485], [1.918, 4.38, 18.092], [6.632, 9.617, 22.06], [9.155, 6.12, 21.871], [10.414, 0.583, 19.241], [2.955, 6.17, 18.119], [3.134, 4.362, 20.064], [10.161, 7.164, 16.369], [2.49, 7.61, 15.812], [1.523, 7.637, 18.36], [5.972, 3.665, 14.446], [0.675, 7.908, 14.434], [2.419, 4.419, 13.894], [4.385, 8.165, 11.91], [6.63, 1.012, 17.648], [9.773, 3.092, 11.812], [10.432, 1.6, 16.586], [4.785, 8.031, 14.462], [5.81, 9.117, 16.976], [3.7, 2.638, 14.482], [5.457, 0.729, 15.627], [5.859, 3.125, 19.186], [6.683, 9.239, 14.927], [6.543, 2.013, 13.048], [10.166, 3.682, 15.749], [2.694, 0.052, 13.035]]}, "structure_after_r2SCAN": {"cell_angstrom": [10.5, 10.5, 29.0], "elements": "Si Si O O Si O O Si O Si Si Si O O O O Si Si O O O O Si O O O O O Si O Si O O O O O Si O Si O Si O O O O O O O O O Si O Si Si Si Si O Si O O O O O Si Si O O O O O O Si O O O O O O Hf O O O O O Hf O O Hf O Hf O O Hf O O O Hf Hf O Hf Hf O O Hf O O O O Hf Hf O Hf Hf Hf O O O O Hf O O O O O O O Hf O Hf Hf O O Hf O O O O Hf Hf Hf O Hf O O O O O O O Mg Th Th Th Th Th O O O O O O O Th O Mg O", "tags": "1001111011100101110100101010010110101001110001111110100011100001001110101122122121122222211111211212222112122221212111122211111121222121212111221111111111111111111111", "positions_angstrom": [[9.323, 6.408, 16.575], [10.06, 7.42, 6.216], [2.42, 7.739, 7.354], [6.879, 8.26, 12.558], [10.1, 0.717, 15.298], [0.837, 3.33, 9.49], [8.441, 6.367, 11.429], [6.4, 3.985, 6.762], [6.505, 0.34, 10.858], [4.005, 7.019, 14.909], [5.856, 1.054, 12.159], [7.18, 6.887, 5.909], [9.618, 8.591, 7.267], [4.095, 4.292, 9.924], [2.889, 2.609, 8.278], [0.57, 9.564, 9.749], [10.452, 4.081, 10.547], [7.738, 3.665, 9.459], [6.654, 5.325, 5.819], [1.118, 8.554, 12.126], [2.307, 5.9, 5.558], [6.117, 7.909, 5.179], [8.349, 7.79, 12.109], [0.992, 3.598, 6.752], [3.743, 8.355, 9.777], [8.722, 7.001, 5.35], [9.09, 9.013, 11.388], [6.251, 1.048, 8.326], [8.091, 9.01, 7.632], [9.243, 4.8, 16.423], [3.432, 8.661, 8.204], [2.301, 0.808, 10.446], [1.863, 2.321, 12.53], [0.709, 1.144, 8.199], [6.562, 3.991, 10.517], [4.889, 4.062, 7.331], [0.127, 9.488, 11.305], [2.571, 5.163, 8.033], [4.986, 8.916, 5.804], [10.513, 0.524, 11.908], [1.59, 0.146, 9.136], [10.306, 1.957, 14.192], [0.806, 8.001, 5.311], [0.138, 6.085, 6.976], [6.625, 2.439, 6.181], [4.737, 4.347, 12.533], [8.132, 2.056, 9.59], [6.852, 3.35, 16.565], [5.501, 10.315, 13.167], [9.077, 4.445, 9.831], [2.893, 1.142, 11.884], [2.778, 10.134, 8.197], [0.228, 1.919, 12.627], [1.266, 2.675, 8.087], [3.678, 4.028, 8.398], [6.469, 0.862, 6.701], [9.212, 7.462, 13.524], [5.201, 4.747, 11.024], [4.407, 1.679, 11.682], [7.447, 4.266, 7.961], [7.717, 10.283, 6.645], [4.834, 8.659, 7.41], [3.55, 8.438, 5.117], [7.288, 0.661, 9.489], [1.484, 5.181, 6.807], [7.299, 7.582, 7.395], [7.991, 7.269, 16.137], [7.964, 9.729, 9.085], [8.552, 9.576, 18.193], [5.354, 0.035, 5.776], [1.092, 2.905, 18.477], [2.321, 7.546, 5.739], [2.812, 9.576, 18.278], [8.874, 6.37, 18.194], [4.554, 4.359, 23.772], [6.999, 7.853, 23.82], [0.733, 5.6, 13.994], [7.319, 6.101, 22.008], [8.436, 0.853, 22.287], [8.104, 4.577, 13.774], [4.598, 6.098, 21.811], [3.593, 2.484, 18.003], [4.467, 5.473, 15.143], [9.853, 9.601, 21.811], [8.436, 4.352, 22.294], [9.807, 7.853, 23.768], [4.553, 0.854, 23.763], [3.187, 7.85, 22.289], [6.994, 0.848, 23.812], [2.087, 0.981, 17.852], [5.56, 0.569, 19.089], [5.33, 6.358, 11.053], [9.83, 9.592, 19.693], [10.589, 9.853, 14.679], [9.8, 0.855, 23.764], [8.512, 0.538, 15.604], [4.667, 6.298, 19.613], [11.101, 6.101, 23.396], [3.35, 7.774, 20.229], [3.187, 4.352, 22.294], [5.852, 9.599, 23.391], [7.318, 2.603, 22.005], [2.073, 9.602, 22.009], [9.548, 5.435, 12.828], [6.385, 5.874, 18.556], [6.998, 4.348, 23.823], [3.23, 6.912, 13.408], [9.846, 2.606, 21.811], [5.85, 6.1, 23.399], [3.184, 0.853, 22.292], [4.597, 2.609, 21.813], [10.133, 6.311, 19.768], [8.439, 7.851, 22.293], [4.706, 2.414, 19.683], [2.068, 6.1, 22.002], [8.968, 2.6, 17.976], [8.566, 7.854, 20.202], [8.678, 0.896, 20.19], [7.676, 4.332, 18.125], [9.805, 4.359, 23.769], [4.6, 9.599, 21.807], [2.067, 2.602, 22.002], [3.308, 0.905, 20.208], [11.057, 8.05, 19.298], [1.929, 4.087, 16.129], [8.98, 4.349, 20.007], [9.988, 2.394, 19.668], [5.707, 8.152, 19.422], [11.1, 9.6, 23.398], [4.098, 0.69, 14.728], [1.749, 7.849, 23.819], [1.743, 0.853, 23.821], [5.849, 2.601, 23.398], [2.791, 0.413, 16.063], [1.748, 4.349, 23.819], [1.068, 5.445, 18.836], [4.556, 7.852, 23.762], [4.236, 9.59, 19.65], [11.098, 2.602, 23.396], [7.32, 7.899, 18.24], [0.576, 5.272, 11.37], [2.542, 4.354, 18.018], [7.323, 9.6, 22.0], [9.846, 6.103, 21.811], [11.084, 0.59, 19.292], [3.496, 6.172, 18.046], [3.748, 4.336, 19.984], [10.698, 7.199, 16.396], [2.821, 7.608, 15.819], [2.034, 7.67, 17.891], [6.263, 3.693, 14.416], [1.037, 7.917, 14.291], [2.68, 4.381, 13.954], [4.59, 8.193, 11.827], [7.154, 1.023, 17.542], [9.968, 3.136, 11.874], [10.893, 1.283, 16.573], [5.136, 8.103, 14.591], [6.419, 9.152, 16.961], [4.039, 2.636, 14.512], [5.865, 0.722, 15.622], [6.484, 3.061, 19.118], [7.104, 9.158, 14.854], [6.761, 2.102, 12.92], [10.554, 3.291, 16.658], [2.959, -0.013, 13.013]]}, "run_times": ["melt and quench of 2 cells with the learned potential PET-MAD, 64 runs (166 atoms): 3,061 to 6,061 s each on 4 vCPUs (AMD EPYC, Intel Xeon).", "r²SCAN relaxation, 127 runs (166 atoms): 162 to 914 s each on 16 vCPUs (AMD EPYC, Intel Xeon).", "HSE06 single point, 4 runs (166 atoms): 492 to 948 s each on 16 vCPUs (AMD EPYC, Intel Xeon)."]}